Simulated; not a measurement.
{"formula": "LaFe5Al7", "space_group": "Imm2", "property": "Bader charges", "method": {"name": "r²SCAN, with Bader's analysis of the density", "program": "our DFT code", "known_error": "In our tests on over 100 crystals, our DFT code's and VASP's mean charges of an element differed by 0.01 e in the median, and by about 0.3 e at most, in perchlorates, where our DFT code's match a calculation with all the electrons."}, "notes": ["Sites are numbered by element in the order of the structure's list, and are given only where an element's atoms differ by 0.05 e or more.", "A Bader charge is not an oxidation state: in a salt it's usually smaller, and in an alloy it also counts how the atoms share the space.", "Our own script averages the atoms' charges, and gives any maximum of the density on a bond between two like atoms of a non-metal or metalloid to those atoms.", "Electrons between the atoms, as in an electride, count as an atom's unless the density has a maximum there.", "The remaining notes are on the crystal's structure and ground state.", "r²SCAN puts the magnetic metals Cr, Fe and Co too low in energy beside many of their compounds, so one that has been made can seem unstable, most of all where that element is among its competing phases.", "r²SCAN can give a metal moments that are too large, or that the real one lacks, and can choose the wrong order."], "values": {"mean_charges_e": {"La": 1.25, "Fe": -1.03, "Al": 0.56}, "charges_of_unlike_sites_e": {"Fe1": -0.57, "Fe2": -1.14, "Al1": 0.35, "Al2": 0.65, "Al3": 0.5, "Al4": 0.62, "Al5": 0.57}, "mean_basin_volumes_Å3": {"La": 20.4, "Fe": 17.2, "Al": 13.0}}, "structure": {"cell": {"a": 5.012, "b": 8.86, "c": 8.878}, "sites": [["La", "2a", 0, 0, 0], ["Fe", "2b", 0, 0.5, 0.2647], ["Fe", "8e", 0.2485, 0.2511, 0.2555], ["Al", "2a", 0, 0, 0.3482], ["Al", "2a", 0, 0, 0.6602], ["Al", "2b", 0, 0.5, 0.7352], ["Al", "4d", 0, 0.281, 0.5014], ["Al", "4d", 0, 0.348, 0.011]], "relaxed_in": "r²SCAN", "starting_structure": "a guess, made by putting other elements into another crystal's structure, and relaxing or resizing it with learned potentials"}, "ground_state": {"method": "r²SCAN", "program": "our DFT code", "energy_above_hull_meV_per_atom": 19, "magnetic_order": "ferromagnetic"}, "run_times": {"this_property": ["Our DFT code, r²SCAN single point with Bader charges (13 atoms, 500 k-points, spin-polarised): 58 s on 16 vCPUs (AMD EPYC)."]}}